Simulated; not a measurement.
{"formula": "GdNiSb", "space_group": "F-43m", "property": "effective masses", "method": {"name": "r²SCAN without spin–orbit coupling or phonons, as the bare bands' conductivity masses, averaged over each edge's carriers at 300 K", "program": "The DFT code and BoltzTraP2 26.3.1", "known_error": "We have no test on magnets, whose masses depend strongly on the functional."}, "notes": ["The distance to the next band is the least at one k-point, among the states within 0.1 eV of the edge.", "The masses are averaged over magnetic domains.", "Spin–orbit coupling on its heavy atoms can change the masses markedly.", "Spin–orbit coupling splits a degenerate valence top, and in our tests on nine cubic crystals made the holes' density-of-states mass 1.8 times lighter.", "The moments are held in their order, which a real crystal may have lost at 300 K. Another order, even of nearly the same energy, can halve or double a heavy mass.", "The remaining notes are on the crystal's structure and ground state.", "r²SCAN can choose the wrong magnetic order, or give one to a crystal that really has none."], "caution": "The crystal's structure or ground state is in some doubt; see the notes after the results.", "values": {"electron_mass_mₑ": 0.69, "electron_density_of_states_mass_mₑ": 3.2, "effective_density_of_conduction_states_at_300_K_per_cm3": 1.4e+20, "distance_to_the_next_conduction_band_of_its_spin_eV": 1.12, "hole_mass_mₑ": 0.36, "hole_density_of_states_mass_mₑ": 0.95, "effective_density_of_valence_states_at_300_K_per_cm3": 2.3e+19, "distance_to_the_next_valence_band_of_its_spin_eV": 0.0}, "structure": {"cell": {"a": 6.374}, "sites": [["Gd", "4a", 0, 0, 0], ["Ni", "4c", 0.25, 0.25, 0.25], ["Sb", "4b", 0.5, 0.5, 0.5]], "relaxed_in": "r²SCAN", "starting_structure": "a calculated one from the Materials Project"}, "ground_state": {"method": "r²SCAN", "program": "dft", "energy_above_hull_meV_per_atom": 0, "magnetic_order": "antiferromagnetic"}, "notes_on_the_results": {"notes": ["Two bands of one spin meet at the valence top.", "The magnetic cell is twice as large as the crystal's primitive cell. That folds the bands, so the next band can be the same one, brought from another wavevector.", "The remaining notes are on the crystal's structure and ground state.", "Learned potentials relaxed some other structures of this formula and put them higher, and DFT didn't calculate them, so one may still be lower.", "Without spin–orbit coupling, a narrow gap in r²SCAN of a compound of Sb, Te, Hg or Tl can be too wide as well as too narrow."]}, "run_times": {"this_property": ["r²SCAN single point with band energies, 2 runs (6 atoms, 256 k-points, spin-polarised): 19 s (bands at 1 k-point) and 21 s (bands at 58 k-points) on 4 vCPUs (AMD EPYC).", "r²SCAN single point with band energies, 5 runs (6 atoms, 256 k-points, spin-polarised): from 10 s (bands at 250 k-points) to 24 s (bands at 320 k-points) on 16 vCPUs (AMD EPYC), summing to 89 s.", "BoltzTraP2, band interpolation and Boltzmann transport (6 atoms, 8 bands, 814 irreducible k-points): 40 s on 4 vCPUs (AMD EPYC).", "Together these used 29 vCPU-minutes."]}}